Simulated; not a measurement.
{"formula": "Sr2PdGe2", "space_group": "C2/m", "property": "Bader charges", "method": {"name": "r²SCAN, with Bader's analysis of the density", "program": "our DFT code", "known_error": "In our tests on over 100 crystals, our DFT code's and VASP's mean charges of an element differed by 0.01 e in the median, and by about 0.3 e at most, in perchlorates, where our DFT code's match a calculation with all the electrons."}, "notes": ["Sites are numbered by element in the order of the structure's list, and are given only where an element's atoms differ by 0.05 e or more.", "A Bader charge is not an oxidation state: in a salt it's usually smaller, and in an alloy it also counts how the atoms share the space.", "Our own script averages the atoms' charges, and gives any maximum of the density on a bond between two like atoms of a non-metal or metalloid to those atoms.", "Electrons between the atoms, as in an electride, count as an atom's unless the density has a maximum there."], "caution": "The crystal's structure or ground state is in some doubt; see the notes after the results.", "values": {"mean_charges_e": {"Sr": 1.37, "Pd": -0.92, "Ge": -0.91}, "charges_of_unlike_sites_e": {"Sr1": 1.41, "Sr2": 1.32, "Ge1": -0.61, "Ge2": -1.2}, "mean_basin_volumes_Å3": {"Sr": 20.4, "Pd": 27.5, "Ge": 30.7}}, "structure": {"cell": {"a": 11.534, "b": 4.453, "c": 12.025, "beta": 122.94}, "sites": [["Sr", "4i", 0.0605, 0, 0.3483], ["Sr", "4i", 0.2029, 0, 0.1034], ["Pd", "4i", 0.2437, 0, 0.682], ["Ge", "4i", 0.3765, 0, 0.4183], ["Ge", "4i", 0.5047, 0, 0.1104]], "relaxed_in": "r²SCAN", "starting_structure": "a calculated one from the Open Quantum Materials Database"}, "ground_state": {"method": "r²SCAN", "program": "our DFT code", "energy_above_hull_meV_per_atom": 33, "magnetic_order": "none"}, "notes_on_the_results": {"notes": ["The remaining notes are on the crystal's structure and ground state.", "The crystal's relaxation moved far from the starting structure."]}, "run_times": {"this_property": ["Our DFT code, r²SCAN single point with Bader charges (10 atoms, 384 k-points): 31 s on 16 vCPUs (Intel Xeon)."]}}